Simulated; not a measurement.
{"formula": "AsSeI", "space_group": "P2_1/c", "property": "relaxed structure and ground state", "method": {"name": "r²SCAN", "program": "VASP 6.6.1", "in_general": "The crystal is relaxed with density functional theory in VASP, a plane-wave PAW code, using r²SCAN, a meta-GGA functional, with spin. DFT starts from a learned potential's guess (PET-MAD or PET-OMat) where that lies near the starting structure, and from the starting structure too where the guess goes far. A few collinear magnetic orders are tried wherever a moment survives, and the relaxation keeps the starting symmetry unless such an order lowers it. All this is at 0 K, for perfectly ordered crystals, without zero-point energy, spin–orbit coupling, a Hubbard U or long-range dispersion forces. VASP gives the energies, forces and stresses, and our own optimiser moves the atoms and the cell, with the stress corrected for the finite cutoff.", "caveats": ["Spin–orbit coupling, which is left out, may narrow this gap. In our tests on 207 iodides, pooled over methods from PBE and r²SCAN to hybrids and G₀W₀, it took 0.2 eV off the gap in the median, and up to 0.5."]}, "structure": {"cell": {"a": 9.279, "b": 4.262, "c": 13.45, "beta": 132.06}, "sites": [["As", "4e", 0.2137, 0.1773, 0.3615], ["Se", "4e", 0.086, 0.5758, 0.1892], ["I", "4e", 0.3584, -0.0202, 0.0785]], "relaxed_in": "r²SCAN", "starting_structure": "a measured one from the Crystallography Open Database", "before_relaxation": {"space_group": "P2_1/c", "cell": {"a": 8.839, "b": 4.189, "c": 12.729, "beta": 129.99}, "sites": [["As", "4e", 0.2187, 0.1378, 0.3608], ["Se", "4e", 0.0844, 0.5389, 0.1814], ["I", "4e", 0.3577, 0.0106, 0.0819]]}}, "values": {"volume_Å3_per_atom": 32.91, "density_g_per_cm3": 4.72, "formation_energy_eV_per_atom": -0.185, "cohesive_energy_eV_per_atom": 2.4, "band_gap_eV": 1.77, "least_direct_gap_eV": 1.85, "magnetic_order": "none"}, "measured": ["Measured at an unlisted temperature: a = 8.839 Å, b = 4.189 Å, c = 12.729 Å and β = 129.99° (Doklady Akademii Nauk SSSR 251, 1396, 1980; COD 1530126). The relaxed volume is 9.4% larger. In the measured cell, the relaxed fractional coordinates put every atom within 0.18 Å of its measured place."], "notes_on_the_results": {"notes": ["Relaxed AsSeI: space group P2_1/c, 12 atoms in the primitive cell, 32.91 Å³ per atom, 4.72 g/cm³", "Neighbours: As has 2 Se at 2.42 and 2.45 Å and 1 I at 2.68 Å [AsSe₂I trigonal pyramid]. Se has 2 As at 2.42 and 2.45 Å (97° apart). I has 1 As at 2.68 Å.", "The strongest bonds, judged by their lengths, form chains, and the shortest contact between those is As–I at 3.71 Å.", "Formation energy: −0.185 eV per atom, from black As (space group Cmce, not its usual form), trigonal Se (space group P3_121) and solid I₂ (space group Cmce).", "Magnetism: no moments survive from a start with parallel spins.", "Band gap (r²SCAN): 1.77 eV, indirect, from Γ to the zone-boundary point k = (0.5, 0, 0). The least direct gap is 1.85 eV, at a point near k = (0.5, 0, −0.11). Spin–orbit coupling, which is left out, may narrow this gap. In our tests on 207 iodides, pooled over methods from PBE and r²SCAN to hybrids and G₀W₀, it took 0.2 eV off the gap in the median, and up to 0.5. Here k is in the reciprocal axes of the conventional cell."]}, "run_times": {"this_calculation": ["VASP, r²SCAN single point (12 atoms, 12 k-points, spin-polarised, light settings): 3.1 min on 4 vCPUs (AMD EPYC).", "The learned potential PET-OMat, finite-difference Hessian to precondition DFT's relaxation, 2 runs (12 atoms): 13 s each on 4 vCPUs (AMD EPYC).", "VASP, r²SCAN relaxation, 2 runs (12 atoms): 5.9 min (60 k-points, 4 steps) and 6.8 min (12 k-points, 10 steps) on 16 vCPUs.", "VASP, r²SCAN single point with band energies (12 atoms, 24 k-points, bands at 143 k-points): 2.9 min on 16 vCPUs (AMD EPYC).", "Together these used 4.4 vCPU-hours."]}}